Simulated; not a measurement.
{"formula": "FeF3", "space_group": "Pm-3m", "property": "Bader charges", "method": {"name": "r²SCAN+U (U = 2.5 eV on Fe), with Bader's analysis of the density", "program": "our DFT code", "known_error": "In our tests on over 100 crystals, our DFT code's and VASP's mean charges of an element differed by 0.01 e in the median, and by about 0.3 e at most, in perchlorates, where our DFT code's match a calculation with all the electrons."}, "notes": ["A Bader charge is not an oxidation state: in a salt it's usually smaller, and in an alloy it also counts how the atoms share the space.", "Our own script averages the atoms' charges, and gives any maximum of the density on a bond between two like atoms of a non-metal or metalloid to those atoms.", "The remaining notes are on the crystal's structure and ground state.", "In our tests on five chlorides and bromides, the gap in r²SCAN with a U was up to 1.5 eV too narrow. We have tested no fluoride, whose gap may be several eV too narrow.", "r²SCAN+U can choose the wrong magnetic order, or give one to a crystal that really has none."], "structure": {"cell": {"a": 3.855}, "sites": [["Fe", "1a", 0, 0, 0], ["F", "3d", 0.5, 0, 0]], "relaxed_in": "r²SCAN+U (U = 2.5 eV on Fe)", "starting_structure": "a calculated one from the Materials Cloud three-dimensional crystals database, as copied in the data set Massive Atomic Diversity"}, "values": {"mean_charges_e": {"Fe": 2.19, "F": -0.73}, "mean_basin_volumes_Å3": {"Fe": 7.1, "F": 15.2}}, "ground_state": {"method": "r²SCAN+U", "program": "our DFT code", "energy_above_hull_meV_per_atom": 9, "magnetic_order": "antiferromagnetic"}, "notes_on_the_results": {"notes": ["The basins leave out 8% of the cell, where the density is under 0.001 electrons per bohr³.", "The remaining notes are on the crystal's structure and ground state.", "The crystal lies 9 meV per atom above another structure of this formula, a measured one (COD 1000476) in space group R-3c."]}, "run_times": {"this_property": ["Our DFT code, r²SCAN+U single point with Bader charges (8 atoms, 7×7×7 k-mesh, spin-polarised): 10 s on 4 vCPUs (AMD EPYC)."]}}